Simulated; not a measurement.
{"formula": "Mn(SeO4)2", "space_group": "C2/m", "property": "Bader charges", "method": {"name": "r²SCAN+rVV10, with Bader's analysis of the density", "program": "our DFT code", "known_error": "In our tests on over 100 crystals, our DFT code's and VASP's mean charges of an element differed by 0.01 e in the median, and by about 0.3 e at most, in perchlorates, where our DFT code's match a calculation with all the electrons."}, "notes": ["Sites are numbered by element in the order of the structure's list, and are given only where an element's atoms differ by 0.05 e or more.", "A Bader charge is not an oxidation state: in a salt it's usually smaller, and in an alloy it also counts how the atoms share the space.", "Our own script averages the atoms' charges, and gives any maximum of the density on a bond between two like atoms of a non-metal or metalloid to those atoms.", "The remaining notes are on the crystal's structure and ground state.", "Without a U, the gap in r²SCAN+rVV10 of a compound with moments on an open d shell can be several times too narrow.", "r²SCAN+rVV10 can choose the wrong magnetic order, or give one to a crystal that really has none."], "caution": "The crystal's structure or ground state is in some doubt; see the notes after the results.", "structure": {"cell": {"a": 9.315, "b": 6.88, "c": 4.669, "beta": 99.77}, "sites": [["Mn", "2a", 0, 0, 0], ["Se", "4i", 0.2017, 0, 0.6599], ["O", "4i", 0.1675, 0, 0.2967], ["O", "4i", 0.373, 0, 0.7568], ["O", "8j", 0.1035, 0.1778, 0.7924]], "relaxed_in": "r²SCAN+rVV10", "starting_structure": "a calculated one from the Alexandria database"}, "values": {"mean_charges_e": {"Mn": 2.01, "Se": 2.86, "O": -0.97}, "charges_of_unlike_sites_e": {"O1": -1.04, "O2": -0.9, "O3": -0.96}, "mean_basin_volumes_Å3": {"Mn": 7.0, "Se": 8.7, "O": 15.3}}, "ground_state": {"method": "r²SCAN+rVV10", "program": "our DFT code", "energy_above_hull_meV_per_atom": 172, "magnetic_order": "antiferromagnetic"}, "notes_on_the_results": {"notes": ["The remaining notes are on the crystal's structure and ground state.", "The crystal's relaxation moved far from the starting structure."]}, "run_times": {"this_property": ["Our DFT code, r²SCAN+rVV10 single point with Bader charges (22 atoms, 144 k-points, spin-polarised): 35 s on 16 vCPUs (AMD EPYC)."]}}